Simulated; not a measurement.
{"formula": "ScZn2Ge", "space_group": "P4/mmm", "property": "relaxed structure and formation energy", "method": {"name": "r²SCAN", "program": "dft", "known_error": "On alloys and other crystals with few anions or none in our tests, it missed measured formation enthalpies by 0.05 eV per atom and volumes by 1.5% on average. Its competing phases and elements may have used any of our builds. Put on one zero, their energies agreed within 0.13 meV per atom in nine of ten, but about one magnetic run in fifty ended in another state."}, "notes": ["A learned potential took the relaxation's first steps, and DFT finished it. No distortion of lower symmetry was looked for, except any that an order of spins or orbitals brings, so the crystal may be unstable against one.", "The hull is built from a list of measured and predicted phases of these elements, in the same method. Most of those were relaxed by a learned potential and then loosely by DFT, which in a few left the potential's cell as it was.", "In our tests the cohesive energies of 22 transition metals missed by 0.4 eV per atom on average, and a compound carries its elements' errors in proportion.", "The states at the Fermi level are averaged over about 0.1 eV.", "The formation energy is relative to hcp Sc (ferromagnetic in r²SCAN, unlike the real metal; the moments lower that metal by about 40 meV per Sc atom), hcp Zn and diamond Ge.", "Our list of phases has no other structure of this formula, so none was compared."], "structure": {"cell": {"a": 3.941, "c": 4.203}, "sites": [["Sc", "1a", 0, 0, 0], ["Zn", "2e", 0, 0.5, 0.5], ["Ge", "1c", 0.5, 0.5, 0]], "relaxed_in": "r²SCAN", "before_relaxation": {"source": "a calculated one from the Alexandria database", "space_group": "P4/mmm", "cell": {"a": 3.966, "c": 4.263}, "sites": [["Sc", "1a", 0, 0, 0], ["Zn", "2e", 0, 0.5, 0.5], ["Ge", "1c", 0.5, 0.5, 0]]}}, "values": {"formation_energy_eV_per_atom": -0.437, "energy_above_hull_meV_per_atom": 37, "cohesive_energy_eV_per_atom": 3.15, "band_gap_eV": 0.0, "states_at_fermi_level_per_eV_per_atom": 0.26, "unenhanced_sommerfeld_coefficient_mJ_per_K2_per_mol_of_atoms": 0.61, "density_g_per_cm3": 6.32, "volume_Å3_per_atom": 16.32, "magnetic_order": "none", "dimensions_of_bonding": 3, "is_polar": false, "nearest_neighbours_Å": {"Sc–Ge": 2.79, "Zn–Zn": 2.79}, "neighbours": {"Sc": "4 Ge at 2.79 Å and 8 Zn at 2.88 Å [cuboctahedron]", "Zn": "4 Zn at 2.79 Å, 4 Sc at 2.88 Å and 4 Ge at 2.88 Å [cuboctahedron]", "Ge": "4 Sc at 2.79 Å and 8 Zn at 2.88 Å [cuboctahedron]"}, "shortest_distances_of_other_pairs_Å": {"Sc–Sc": 3.94, "Ge–Ge": 3.94}, "lowest_mixture_of_other_formulas": [{"formula": "ScZnGe", "space_group": "P6_3/mmc", "share_of_atoms": 0.682, "formation_energy_eV_per_atom": -0.625, "structure_is_by_analogy": true}, {"formula": "ScZn12", "space_group": "I4/mmm", "share_of_atoms": 0.295, "formation_energy_eV_per_atom": -0.163, "structure_is_from": "the Materials Project"}, {"formula": "Ge", "share_of_atoms": 0.023}], "energy_above_that_mixture_meV_per_atom": 37}, "notes_on_the_results": {"notes": ["The relaxed crystal is itself among the listed phases, one from Alexandria.", "No lower state came from starting with parallel spins."]}, "run_times": {"relaxation_and_ground_state": ["The learned potential PET-MAD, first guess at the structure, which DFT may not use (4 atoms): 10 s on 4 vCPUs (AMD EPYC).", "r²SCAN single point, 4 runs (4 atoms): from 4 s (490 k-points, light settings) to 8 s (490 k-points, spin-polarised, light settings) on 4 vCPUs (Intel Xeon), summing to 21 s.", "r²SCAN relaxation, 2 runs (4 atoms, 5 steps): 7 s (588 k-points) and 16 s (3,168 k-points) on 4 vCPUs.", "r²SCAN single point with band energies (4 atoms, 686 k-points, bands at 292 k-points): 19 s on 4 vCPUs (Intel Xeon Platinum 8175M).", "Together these used 4.9 vCPU-minutes."]}}